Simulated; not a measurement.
{"formula": "Sr2GdRuO6", "space_group": "I4/m", "property": "altermagnetism and spin splitting", "method": {"name": "r²SCAN", "program": "dft", "known_error": "Its classing of a given order agreed with a second analysis for all 137 antiferromagnets in our tests, so it is as sure as the calculated order and structure."}, "notes": ["These values belong to the calculated collinear order, which may well not be the real one, and another order would have others.", "The remaining notes are on the crystal's structure and ground state.", "A real form can lie above another if it is made at high pressure or temperature. DFT can also misrank two forms, as r²SCAN puts rutile above anatase, and hcp Co above bcc.", "r²SCAN can choose the wrong magnetic order, or give one to a crystal that really has none."], "caution": "The crystal's structure or ground state is in some doubt; see the notes after the results.", "values": {"is_altermagnet": false, "largest_spin_moment_within_a_sphere_μB": 6.8}, "structure": {"cell": {"a": 5.773, "c": 8.365}, "sites": [["Sr", "4d", 0, 0.5, 0.25], ["Gd", "2a", 0, 0, 0], ["Ru", "2b", 0, 0, 0.5], ["O", "4e", 0, 0, 0.2665], ["O", "8h", 0.2095, 0.3278, 0]], "relaxed_in": "r²SCAN", "starting_structure": "a calculated one from the Materials Project"}, "ground_state": {"method": "r²SCAN", "program": "dft", "energy_above_hull_meV_per_atom": 12, "magnetic_order": "antiferromagnetic"}, "notes_on_the_results": {"notes": ["In the calculated order, Ru spins are parallel out to 5.77 Å, and opposed in all of the Ru–Ru pairs at 5.84 Å and in none at 8.16 Å. In the calculated order, Gd spins are parallel out to 5.77 Å, and opposed in all of the Gd–Gd pairs at 5.84 Å and in none at 8.16 Å. The real crystal's pattern can be another.", "It isn't an altermagnet, since a translation takes one spin's atoms to the other's, which makes the two spins' bands the same at every k-point. None of the orders that were searched is one.", "The remaining notes are on the crystal's structure and ground state.", "The crystal lies 12 meV per atom above another structure of this formula, one from the Materials Project in space group P2_1/c.", "Without a U, the gap in r²SCAN of a compound with moments on an open d shell can be several times too narrow.", "The ground state leaves out spin–orbit coupling, which is strong on Ru, and can change or remove the moments, and with them the order and any gap."]}}